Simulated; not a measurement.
{"formula": "MnCr2VO8", "space_group": "Cmmm", "property": "magnetic ordering temperature, exchange couplings and magnons", "method": {"name": "r²SCAN linear response, with a classical Monte Carlo", "program": "The DFT code and UppASD 6.0.2"}, "notes": ["These values belong to the calculated collinear order, which may well not be the real one, and another order would have others.", "The spins are turned slightly, with all the electrons free to relax, and the energy is mapped on E = −Σ J e·e over pairs of unit vectors, so a positive J favours parallel spins.", "The response leaves out the U with which the crystal was relaxed.", "The Curie–Weiss temperature is much rougher than an ordering temperature, and can have the wrong sign where couplings compete.", "A coupling's neighbours are the number of such pairs that an atom of its first site has, on average.", "The remaining notes are on the crystal's structure and ground state.", "r²SCAN+U can choose the wrong magnetic order, or give one to a crystal that really has none."], "caution": "Some of these results are doubtful; see the notes after them.", "structure": {"cell": {"a": 6.266, "b": 6.337, "c": 5.768}, "sites": [["Mn", "2a", 0, 0, 0], ["Cr", "4l", 0, 0.5, 0.2488], ["V", "2d", 0, 0, 0.5], ["O", "4g", 0.2997, 0, 0], ["O", "4h", 0.3009, 0, 0.5], ["O", "8n", 0, 0.1919, 0.2544]], "relaxed_in": "r²SCAN+U (U = 1.7 eV on Mn, 1 eV on Cr and 1 eV on V)", "starting_structure": "a calculated one from the Alexandria database"}, "values": {"curie_temperature_K": 244, "mean_field_temperature_K": 369, "curie_weiss_temperature_K": 74, "model_keeps_the_order": true, "magnon_bandwidth_meV": 541, "spin_wave_stiffness_meV_Å2": 550, "exchange_stiffness_pJ_per_m": 3.8, "mean_spins_with_what_they_induce_μB": {"Mn": 2.78, "Cr": 2.33, "V": 0.33}, "chief_couplings": [{"pair": "Cr–Cr", "distance_Å": 2.87, "neighbours": 1, "spins": "parallel", "J_meV": 28.3}, {"pair": "Cr–Cr", "distance_Å": 2.9, "neighbours": 1, "spins": "parallel", "J_meV": 30.1}, {"pair": "Cr–Cr", "distance_Å": 4.46, "neighbours": 4, "spins": "parallel", "J_meV": 2.1}, {"pair": "Cr–Cr", "distance_Å": 6.27, "neighbours": 2, "spins": "parallel", "J_meV": -4.4}, {"pair": "Mn–V", "distance_Å": 2.88, "neighbours": 2, "spins": "opposed", "J_meV": 1.7}, {"pair": "Mn–Cr", "distance_Å": 3.45, "neighbours": 4, "spins": "opposed", "J_meV": -5.1}, {"pair": "Mn–Cr", "distance_Å": 3.48, "neighbours": 4, "spins": "opposed", "J_meV": 0.37}, {"pair": "Cr–V", "distance_Å": 3.45, "neighbours": 2, "spins": "parallel", "J_meV": 10.3}, {"pair": "Cr–V", "distance_Å": 3.48, "neighbours": 2, "spins": "parallel", "J_meV": 9.1}]}, "ground_state": {"method": "r²SCAN+U", "program": "dft", "energy_above_hull_meV_per_atom": 46, "magnetic_order": "ferrimagnetic", "kind_of_order_is_decided_in_this_method": false}, "repeats": [{"of": "the spins' linear response", "report": ["It gave no result. No other code that we have gives this response for a metal."]}], "notes_on_the_results": {"notes": ["An oxide or a halide without a gap is often a false metal, whose couplings can be far from the real crystal's.", "In this calculation it is a metal. The spins of V are given the atoms' own moments, by Hirshfeld's partitioning, since the DFT code's figure for the moment that turns with each is much smaller, or of the other sign. The magnons depend on that choice, and are rough.", "All of one atom's couplings add up to: Mn +22.4, Cr +111, V +82.3 meV. In such a sum each counts as positive where it favours this order. The model fades them out between 12 and 24 Å, and each sum is of the faded ones, though the chief couplings are given whole. In the model, parallel spins lie 14 meV per spin above this order, with the structure held.", "In the model this order is stable against every small turn, so no spiral, canting or other order lies lower.", "Pairs with the small moments of V carry 39% of the couplings. Such moments change their size as they turn, which the model leaves out, so the temperatures are rough. In a ferrimagnet the Curie–Weiss temperature describes only the susceptibility far above the transition, and says little about the transition itself.", "The magnons are from linear spin-wave theory without anisotropy. Their stiffness is the geometric mean of three principal values that run from 410 to 670 meV Å². The higher magnons would be broadened by the electrons' spin flips.", "The response is on a k-mesh of 864 points, with a smearing of 0.1 eV.", "A metal's distant couplings converge slowly. In our test on 142 metals of up to 16 atoms, by the force theorem, a k-mesh 1.5 times as fine, with the couplings faded out by 36 Å, changed the mean-field temperature by a median 1%. It changed those stiffnesses and magnon speeds that we would give as values by a median 3%, and one in ten by over 14%, and it reversed the order's stability against small turns in 9 of the metals.", "The remaining notes are on the crystal's structure and ground state.", "The magnetic order is undecided, since the lowest states are too close to rank with confidence.", "The crystal comes out as a metal with its U, which suits insulators: a U favours moments, and an order of charges or orbitals that would open a gap can be missed."]}, "run_times": {"this_property": ["r²SCAN single point (12 atoms, 144 k-points, spin-polarised, light settings): 13 s on 4 vCPUs (AMD EPYC).", "r²SCAN single point with exchange couplings (12 atoms, 864 k-points, spin-polarised): 8.6 min on 8 vCPUs (Intel Xeon).", "UppASD, classical Heisenberg Monte Carlo temperature scan with the model's ground state and spin waves (4 spins and 4,040 couplings per cell, supercells of some thousands of spins): 7.4 min on 2 vCPUs (AMD EPYC).", "Together these used 85 vCPU-minutes."]}}